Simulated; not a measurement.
{"formula": "MgIr7", "space_group": "Fm-3m", "property": "plasma frequency and Fermi velocity", "method": {"name": "r²SCAN", "program": "The DFT code and BoltzTraP2 26.3.1", "known_error": "In our tests on 28 metals, its plasma frequencies missed the measured ones by 13% in the median and were mostly too high, most of all in the magnets Fe and FeSn, at 1.7 and 2.6 times the measured."}, "notes": ["BoltzTraP2 interpolated the bands from 1059 irreducible k-points. The sums over the Fermi surface are at 300 K, without spin–orbit coupling. The plasma frequency is Drude's, unscreened. All electrons are taken to have one mean free path λ, which isn't calculated. Correlations that make electrons heavier are left out."], "structure": {"cell": {"a": 7.697}, "sites": [["Mg", "4a", 0, 0, 0], ["Ir", "4b", 0.5, 0.5, 0.5], ["Ir", "24d", 0, 0.25, 0.25]], "relaxed_in": "r²SCAN", "starting_structure": "a calculated one from the Alexandria database"}, "values": {"plasma_frequency_eV": 7.27, "rms_fermi_velocity_1e5_m_per_s": 6.2, "resistivity_times_mean_free_path_1e-16_ohm_m2": 6.28}, "ground_state": {"method": "r²SCAN", "program": "dft", "energy_above_hull_meV_per_atom": 0, "magnetic_order": "none"}, "notes_on_the_results": {"notes": ["On their own k-mesh, these sums have 0.75 states per eV and atom at the Fermi level."]}, "run_times": {"this_property": ["r²SCAN single point with band energies, 3 runs (8 atoms, 7×7×7 k-mesh): from 8 s (bands at 35 k-points) to 16 s (bands at 165 k-points) on 4 vCPUs (AMD EPYC), summing to 33 s.", "r²SCAN single point with band energies, 6 runs (8 atoms, 7×7×7 k-mesh): from 9 s (bands at 320 k-points) to 18 s (bands at 1,059 k-points) on 16 vCPUs (AMD EPYC), summing to 68 s.", "BoltzTraP2, band interpolation and Boltzmann transport, 5 runs (8 atoms): from 13 s (15 bands, 72 irreducible k-points) to 84 s (15 bands, 1,059 irreducible k-points) on 4 vCPUs (AMD EPYC), summing to 3.2 min.", "Together these used 33 vCPU-minutes."]}}